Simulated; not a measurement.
{"formula": "C6H7N3OS", "space_group": "P-1", "property": "relaxed structure and formation energy", "method": {"name": "r²SCAN+rVV10", "program": "dft", "known_error": "On molecular and organic crystals with hydrogen in our tests, none with a Hubbard U, it put 14 formation energies 0.1 eV per atom below their measured enthalpies, and made volumes 5% too small, on average. Its competing phases and elements may have used any of our builds. Put on one zero, their energies agreed within 0.13 meV per atom in nine of ten, but about one magnetic run in fifty ended in another state."}, "notes": ["The hull is built from a list of measured and predicted phases of these elements, in the same method. Most of those were relaxed by a learned potential and then loosely by DFT, which in a few left the potential's cell as it was.", "The formation energy leaves out zero-point energy, which matters with so much hydrogen, and in our tests those of compounds rich in N–H bonds lay 0.06 to 0.19 eV per atom below their measured enthalpies.", "The cohesive energy is relative to free atoms, and not to free molecules.", "An organic compound can lie far above the hull and still keep, since its bonds change only over high barriers.", "The groups are judged by their atoms' distances, and leave out bonds to metals.", "A label such as C1 counts that element's sites, in the structure's order.", "The formation energy is relative to graphite, H₂ molecules, O₂ molecules, N₂ molecules and orthorhombic S₈.", "Our list of phases has no other structure of this formula, so none was compared.", "In a crystal of molecules, the gap in r²SCAN+rVV10 was typically 35 to 45% narrower than by G₀W₀ in our tests."], "values": {"formation_energy_eV_per_atom": -0.136, "energy_above_hull_meV_per_atom": 210, "cohesive_energy_eV_per_atom": 4.74, "band_gap_eV": 2.37, "gap_is_direct": false, "least_direct_gap_eV": 2.43, "density_g_per_cm3": 1.68, "volume_Å3_per_atom": 9.27, "magnetic_order": "none", "covalent_groups_of_non_metals_per_formula_unit": {"C6H7N3OS": 1}, "dimensions_of_bonding": 0, "is_polar": false, "nearest_neighbours_Å": {"H–N": 1.02, "C–H": 1.08, "C–O": 1.25, "C–N": 1.34, "C–C": 1.37, "C–S": 1.69}, "neighbours": {"C1": "1 H at 1.08 Å, 1 N at 1.34 Å and 1 C at 1.37 Å (N–C–C 120°)", "C2 and C3": "1 H at 1.08 Å and 2 C at 1.37 to 1.39 Å (C–C–C 118 to 122°)", "C4": "3 C (1 at 1.39, 1 at 1.43 and 1 at 1.49 Å)", "C5": "1 N at 1.38 Å, 1 C at 1.43 Å (N–C–C 115°) and 1 S at 1.69 Å", "C6": "1 O at 1.25 Å, 1 N at 1.34 Å and 1 C at 1.49 Å", "H1, H2 and H3": "1 C at 1.08 Å", "H4": "1 N at 1.03 Å, facing 1 O at 1.81 Å (N–H···O 147°)", "H5": "1 N at 1.02 Å, facing 1 O at 2.21 Å (N–H···O 162°)", "H6": "1 N at 1.02 Å, facing 1 S at 2.73 Å (N–H···S 122°)", "H7": "1 N at 1.03 Å, facing 1 S at 2.13 Å (N–H···S 141°)", "O": "1 C at 1.25 Å", "N1": "1 H at 1.03 Å and 2 C at 1.34 and 1.38 Å (C–N–C 126°)", "N2": "2 H at 1.02 Å (104° apart) and 1 N at 1.40 Å", "N3": "1 H at 1.03 Å, 1 C at 1.34 Å and 1 N at 1.40 Å (C–N–N 121°)", "S": "1 C at 1.69 Å"}, "lowest_mixture_of_other_formulas": [{"formula": "NH4CH2O2N", "space_group": "Ibam", "share_of_atoms": 0.306, "formation_energy_eV_per_atom": -0.731, "structure_is_from": "the Materials Project"}, {"formula": "C", "share_of_atoms": 0.269}, {"formula": "C3H6N6", "space_group": "P2_1/c", "share_of_atoms": 0.185, "formation_energy_eV_per_atom": -0.23}, {"formula": "(NH4)2S5", "space_group": "P2_1/c", "share_of_atoms": 0.139, "formation_energy_eV_per_atom": -0.3, "structure_is_from": "the Materials Project"}, {"formula": "(NH4)2S", "space_group": "Fm-3m", "share_of_atoms": 0.102, "formation_energy_eV_per_atom": -0.377, "structure_is_from": "OQMD"}], "energy_above_that_mixture_meV_per_atom": 210}, "measured": ["Measured at 123 K: a = 7.195 Å, b = 7.428 Å, c = 7.749 Å, α = 88.21°, β = 64.20° and γ = 72.07° (Mansor et al., Acta Crystallographica E, 2010; COD 2227222). The relaxed volume is 5.3% smaller. In the measured cell, the relaxed fractional coordinates put every atom but H within 0.16 Å of its measured place, and every H within 0.26 Å. A measured place of H is often rough, above all where it was found with X-rays, which hardly see H and put it too near the atom that it is bonded to.", "Measured: volume 9.78 Å³/atom (123 K, diffraction)."], "structure": {"cell": {"a": 6.814, "b": 7.404, "c": 7.681, "alpha": 89.92, "beta": 65.12, "gamma": 73.35}, "sites": [["C", "2i", -0.0147, 0.1217, 0.2319], ["C", "2i", 0.0492, 0.551, 0.7508], ["C", "2i", 0.048, 0.2693, 0.1406], ["C", "2i", 0.201, 0.5187, 0.5556], ["C", "2i", 0.2535, 0.6761, 0.4598], ["C", "2i", 0.296, 0.3158, 0.4654], ["H", "2i", -0.0059, 0.5701, 0.1833], ["H", "2i", 0.0474, -0.0232, 0.1614], ["H", "2i", 0.1689, 0.2448, -0.0103], ["H", "2i", 0.2054, 0.9621, 0.5201], ["H", "2i", 0.4133, 0.9998, 0.7114], ["H", "2i", 0.4405, 0.0361, 0.1648], ["H", "2i", 0.4936, 0.3768, 0.2002], ["O", "2i", 0.2365, 0.1905, 0.5644], ["N", "2i", 0.1588, 0.8473, 0.5788], ["N", "2i", 0.4446, 0.9181, 0.8099], ["N", "2i", 0.4496, 0.2712, 0.2796], ["S", "2i", 0.4097, 0.679, 0.2212]], "relaxed_in": "r²SCAN+rVV10", "before_relaxation": {"source": "a measured one from the Crystallography Open Database", "space_group": "P-1", "cell": {"a": 7.195, "b": 7.428, "c": 7.749, "alpha": 88.21, "beta": 64.2, "gamma": 72.07}, "sites": [["C", "2i", 0.0002, 0.1308, 0.2289], ["C", "2i", 0.0365, 0.5425, 0.7474], ["C", "2i", 0.0636, 0.279, 0.1432], ["C", "2i", 0.1931, 0.513, 0.5579], ["C", "2i", 0.2495, 0.6715, 0.4655], ["C", "2i", 0.293, 0.3094, 0.4647], ["H", "2i", 0.002, 0.565, 0.199], ["H", "2i", 0.059, 0.0051, 0.165], ["H", "2i", 0.171, 0.26, 0.0141], ["H", "2i", 0.195, 0.936, 0.534], ["H", "2i", 0.404, 0.991, 0.724], ["H", "2i", 0.467, 0.044, 0.173], ["H", "2i", 0.495, 0.362, 0.224], ["O", "2i", 0.2256, 0.1843, 0.558], ["N", "2i", 0.1495, 0.8411, 0.5847], ["N", "2i", 0.4375, 0.9211, 0.8063], ["N", "2i", 0.4557, 0.2682, 0.2871], ["S", "2i", 0.4152, 0.6784, 0.2308]]}}, "notes_on_the_results": {"notes": ["DFT reaches this structure both by itself and after a learned potential has taken the relaxation's first steps. No distortion of lower symmetry was looked for, except any that an order of spins or orbitals brings, so the crystal may be unstable against one.", "Its volume ends 5% smaller than in the measured structure from which it began. The calculation leaves out thermal and zero-point expansion.", "The strongest bonds, judged by their lengths, form separate C₆H₇ON₃S groups, and the shortest contact between those is H–O at 1.81 Å. Between atoms other than H it is O–N at 2.73 Å.", "The relaxed crystal is itself among the listed phases, and the Materials Project or the COD lists a sample in its space group.", "No moments survive from a start with parallel spins.", "The band gap is indirect, from the zone-boundary point k = (0.5, 0.5, 0.5) to a point near k = (0.37, −0.05, 0.27). The least direct gap lies at a point near k = (0.41, −0.02, 0.11). Here k is in the reciprocal axes of the conventional cell."]}, "run_times": {"relaxation_and_ground_state": ["The learned potential PET-MAD, first guess at the structure, which DFT may not use (36 atoms): 23 s on 4 vCPUs (AMD EPYC).", "r²SCAN+rVV10 single point, 2 runs (36 atoms, spin-polarised): 9 s (36 k-points) and 10 s (3×3×3 k-mesh) on 16 vCPUs (AMD EPYC).", "r²SCAN+rVV10 relaxation, 5 runs (36 atoms): from 6 s (36 k-points, 2 steps) to 25 s (3×3×3 k-mesh, 15 steps) on 16 vCPUs (AMD EPYC), summing to 75 s.", "r²SCAN+rVV10 single point with band energies, 4 runs (36 atoms, 36 k-points): from 8 s (bands at 45 k-points) to 14 s (bands at 98 k-points) on 16 vCPUs (AMD EPYC), summing to 44 s.", "Together these used 38 vCPU-minutes."]}}